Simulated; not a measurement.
{"formula": "NaMnF3", "space_group": "Pnma", "property": "the elastic constants, and the bulk, shear and Young's moduli", "method": {"name": "small strains, starting from the crystal as relaxed in revTPSS", "program": "VASP 6.6.1", "run_in": "revTPSS", "as_run": ["VASP strained the relaxed crystal, in revTPSS."], "in_general": "The cell is strained slightly along each independent direction, its atoms are relaxed, and the elastic constants are read from the stresses, in the ground state's own method and magnetic order. The moduli are Hill's means for a dense polycrystal at 0 K. They say how a perfect crystal gives at first, and nothing of when it yields or breaks. Our DFT code, VASP or ABINIT gives the forces and stresses, and our own scripts fit the constants to them. Outside our DFT code they also relax the atoms, and they correct VASP's stress for its cutoff."}, "notes": ["VASP strained the relaxed crystal, in revTPSS."], "structure": {"cell": {"a": 5.785, "b": 8.02, "c": 5.555}, "sites": [["Na", "4c", 0.0585, 0.25, 0.5175], ["Mn", "4a", 0, 0, 0], ["F", "4c", 0.4485, 0.25, 0.383], ["F", "8d", 0.198, 0.562, 0.3061]], "relaxed_in": "revTPSS", "starting_structure": "a measured one from the Crystallography Open Database"}, "values": {"bulk_modulus_in_GPa": 60, "shear_modulus_in_GPa": 26, "Young's_modulus_in_GPa": 67}, "notes_on_the_results": {"notes": ["Elastic constants in GPa (atoms relaxed under strains of about 1%, x along a and y in the plane of a and b): C₁₁ = 110, C₁₂ = 39.5, C₁₃ = 49.1, C₂₂ = 97.2, C₂₃ = 36.6, C₃₃ = 88.0, C₄₄ = 19.1, C₅₅ = 29.3, C₆₆ = 25.1.", "A polycrystal, by Hill's mean: bulk modulus 60.2 GPa, shear modulus 25.5 GPa, Young's modulus 67.1 GPa, Poisson's ratio 0.31."]}, "run_times": {"this_calculation": ["The learned potential PET-OMat, finite-difference Hessian to precondition DFT's relaxation, 7 runs (20 atoms): 13 to 15 s each on 4 vCPUs (Intel Xeon), summing to 1.7 min.", "VASP, revTPSS relaxation in a fixed cell for the elastic constants, 4 runs (20 atoms, 72 k-points, spin-polarised): from 9.9 min (2 steps) to 56 min (13 steps) on 32 vCPUs (Intel Xeon), summing to 2.4 h.", "VASP, revTPSS relaxation in a fixed cell for the elastic constants, 3 runs (20 atoms, 72 k-points, spin-polarised): from 9.5 min (2 steps) to 92 min (15 steps) on 16 vCPUs (AMD EPYC), summing to 2.9 h.", "Together these used 125 vCPU-hours."]}}